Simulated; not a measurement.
{"material": "amorphous Al₂O₃ on InGaP₂", "family": "amorphous insulators on silicon, germanium and other cubic channels", "design": {"channel": "InGaP2", "host": "Al", "guest": null, "share": 0.5, "nitrogen": 0}, "what": "one periodic stack of amorphous Al₂O₃ and InGaP₂(001), with two interfaces", "formula": "Al62Ga24In24O105P40", "method": "A stack is periodic, with two abrupt interfaces on InGaP₂(001), and has no native oxide, interlayer, hydrogen or fixed charge. Both of the channel's faces end in Ga and In. The insulator has just enough extra anions to take the electrons of the faces' cut bonds. The channel is an unstrained, ordered cell of eight atoms, and not a random alloy. The insulator was melted and quenched between the faces by the learned potential PET-MAD, with every mass set to 25 u, under restraints that keep the channel whole, its back bonds free of anions, the anions apart and the film unpolarised. Then r²SCAN relaxed it for up to about eight steps at one k-point, with the channel's inner planes held, and lined up the two sides by the potentials at their atoms. The insulator's edges are medians over 6 cells of the glass alone, which PET-MAD quenched and r²SCAN relaxed. They are from PBE0 with 1/ε∞ of exact exchange, in one snapshot of PET-MAD's zero-point and 300 K vibrations. The channel's edges are HSE06's at r²SCAN's lattice, with the valence edge raised as spin–orbit coupling raises r²SCAN's. The code is our DFT code, but for the channel's lattice and spin–orbit shift and the glass's ε∞, which are VASP's.", "check_against_measurements": {"summary": "This method failed its check, against internal photoemission from one group on 12 channels and photoemission from seven groups on silicon. Between channels, a change in the insulator's conduction edge over the channel's valence edge was 0.68 eV off (root mean square), where 0.5 was allowed and predicting no change gives 0.70. A change of insulator was 0.69 eV off for electrons, against 0.64, and 0.87 for holes, against 0.92. Without silica, both were about twice as far off as predicting no change. Against internal photoemission, the conduction edges of insulators other than silica lay 0.5 eV too low on silicon, on average, and 0.5 eV too high on germanium. Barriers for holes were 0.7 eV too high on average, and Al₂O₃'s and HfO₂'s on silicon 0.9 to 2.3 eV too high. Nine of the alloy channels weren't compared, SiGe among them. The channel's gap, which the barrier for electrons subtracts, is unchecked, as are the density, the permittivity and the bonds.", "properties": {}}, "caveats": ["The potential feels no long-range field, and it sets where the ions near the interface end up, and so the interface's dipole. Melting eight pairs again in r²SCAN moved their mean barriers by up to 0.7 eV, and the standard errors leave that out.", "A stack has a gap if r²SCAN gives it over 0.3 eV at its one k-point. The others are averaged in, and the mean is unsound if they are the majority.", "By our own rule, a cell is partly crystallised if its cations' strongest Bragg peak is over half a perfect crystal's. Glassy ones have 0.15 to 0.4 of it, and some lie between.", "The hybrid's gaps of these glasses can miss those of real films by about 2 eV either way. Silica's is 9.9 eV against a measured 8.9 (Afanas'ev and Stesmans, 2000)."], "this_stack": {"electron_barrier_ev": 2.19, "hole_barrier_ev": 3.319, "r2scan_gap_at_one_k_point_ev": 1.661}, "mean_of_all_stacks": {"electron_barrier_ev": 2.255, "hole_barrier_ev": 3.254, "percent_with_a_gap": 100.0}, "partly_crystallised": false, "strongest_bragg_peak_of_the_cations": 0.213, "mean_atom_of_the_channel_faces": {"bonds_to_insulator_anions": 2.188, "bonds_to_insulator_cations": 0.375, "bonds_along_the_face": 0.0, "share_with_under_four_bonds": 0.062}, "largest_force_left_ev_angstrom": 0.089, "quench_ps": 13.8, "structure_from_learned_potential": {"lattice_angstrom": [[11.355, 0.0, 0.0], [0.0, 11.355, 0.0], [0.0, 0.0, 31.184]], "sites_fractional": [["Ga", 0.0035, 0.0375, 0.4624], ["In", 0.2566, 0.2373, 0.4625], ["Ga", 0.009, 0.5172, 0.4478], ["In", 0.2489, 0.7416, 0.4597], ["Ga", 0.5131, 0.0137, 0.4462], ["In", 0.7305, 0.2332, 0.4573], ["Ga", 0.4604, 0.4774, 0.4579], ["In", 0.767, 0.7609, 0.4627], ["P", 0.1189, 0.3676, 0.4105], ["P", 0.3861, 0.1344, 0.4081], ["P", 0.11, 0.8819, 0.4191], ["P", 0.3851, 0.6262, 0.4105], ["P", 0.6025, 0.369, 0.4129], ["P", 0.8852, 0.1342, 0.4096], ["P", 0.6323, 0.8734, 0.4102], ["P", 0.8843, 0.6387, 0.4084], ["Ga", 0.0021, 0.2542, 0.3642], ["In", 0.2468, 0.9972, 0.3671], ["Ga", 0.0033, 0.7594, 0.3652], ["In", 0.2486, 0.498, 0.3652], ["Ga", 0.5011, 0.2528, 0.3626], ["In", 0.7587, 0.0046, 0.3638], ["Ga", 0.5039, 0.7494, 0.3654], ["In", 0.7458, 0.4978, 0.3669], ["P", 0.1144, 0.125, 0.3186], ["P", 0.3856, 0.375, 0.3186], ["P", 0.1144, 0.625, 0.3186], ["P", 0.3856, 0.875, 0.3186], ["P", 0.6144, 0.125, 0.3186], ["P", 0.8856, 0.375, 0.3186], ["P", 0.6144, 0.625, 0.3186], ["P", 0.8856, 0.875, 0.3186], ["Ga", 0.0, 0.0, 0.2731], ["In", 0.25, 0.25, 0.2731], ["Ga", 0.0, 0.5, 0.2731], ["In", 0.25, 0.75, 0.2731], ["Ga", 0.5, 0.0, 0.2731], ["In", 0.75, 0.25, 0.2731], ["Ga", 0.5, 0.5, 0.2731], ["In", 0.75, 0.75, 0.2731], ["P", 0.1144, 0.375, 0.2276], ["P", 0.3856, 0.125, 0.2276], ["P", 0.1144, 0.875, 0.2276], ["P", 0.3856, 0.625, 0.2276], ["P", 0.6144, 0.375, 0.2276], ["P", 0.8856, 0.125, 0.2276], ["P", 0.6144, 0.875, 0.2276], ["P", 0.8856, 0.625, 0.2276], ["Ga", 0.0, 0.25, 0.1821], ["In", 0.25, 0.0, 0.1821], ["Ga", 0.0, 0.75, 0.1821], ["In", 0.25, 0.5, 0.1821], ["Ga", 0.5, 0.25, 0.1821], ["In", 0.75, 0.0, 0.1821], ["Ga", 0.5, 0.75, 0.1821], ["In", 0.75, 0.5, 0.1821], ["P", 0.1144, 0.125, 0.1365], ["P", 0.3856, 0.375, 0.1365], ["P", 0.1144, 0.625, 0.1365], ["P", 0.3856, 0.875, 0.1365], ["P", 0.6144, 0.125, 0.1365], ["P", 0.8856, 0.375, 0.1365], ["P", 0.6144, 0.625, 0.1365], ["P", 0.8856, 0.875, 0.1365], ["Ga", 0.9975, 0.9999, 0.0892], ["In", 0.2487, 0.249, 0.0908], ["Ga", 0.0026, 0.4925, 0.0895], ["In", 0.2498, 0.7511, 0.0925], ["Ga", 0.5064, 0.9952, 0.0923], ["In", 0.762, 0.2408, 0.0898], ["Ga", 0.5037, 0.4978, 0.0962], ["In", 0.7523, 0.7545, 0.0886], ["P", 0.1213, 0.372, 0.0411], ["P", 0.3809, 0.1102, 0.0503], ["P", 0.1157, 0.8745, 0.0459], ["P", 0.4028, 0.6321, 0.0535], ["P", 0.6156, 0.3732, 0.053], ["P", 0.8878, 0.1194, 0.0361], ["P", 0.6339, 0.9003, 0.0429], ["P", 0.8837, 0.614, 0.0431], ["Ga", 0.0289, 0.2271, 0.9943], ["In", 0.2577, 0.9905, 0.9995], ["Ga", 0.0335, 0.7176, 0.0077], ["In", 0.2898, 0.4975, 0.0089], ["Ga", 0.4988, 0.2401, 0.0138], ["In", 0.7406, 0.0342, 0.9772], ["Ga", 0.5043, 0.7697, 0.0103], ["In", 0.7072, 0.5187, 0.0044], ["O", 0.8915, 0.2093, 0.8495], ["O", 0.7876, 0.1851, 0.9326], ["O", 0.6108, 0.2237, 0.6571], ["O", 0.5208, 0.1186, 0.7189], ["O", 0.9058, 0.0002, 0.5067], ["O", 0.7215, 0.35, 0.7089], ["O", 0.6179, 0.0439, 0.8043], ["O", 0.4036, 0.1636, 0.637], ["O", 0.8334, 0.1446, 0.7783], ["O", 0.5118, 0.9496, 0.5479], ["O", 0.5031, 0.189, 0.5686], ["Al", 0.8021, 0.7001, 0.7658], ["Al", 0.2533, 0.2728, 0.8649], ["O", 0.0519, 0.1858, 0.6657], ["O", 0.6134, 0.0996, 0.4866], ["Al", 0.6828, 0.9022, 0.8099], ["Al", 0.7221, 0.351, 0.649], ["Al", 0.2379, 0.3332, 0.6366], ["Al", 0.0183, 0.7176, 0.8236], ["Al", 0.9528, 0.767, 0.5602], ["Al", 0.939, 0.9522, 0.8531], ["O", 0.3604, 0.4074, 0.7773], ["Al", 0.9338, 0.3657, 0.5242], ["O", 0.3737, 0.0453, 0.7896], ["O", 0.4661, 0.584, 0.5791], ["Al", 0.3312, 0.6561, 0.5672], ["O", 0.3221, 0.4162, 0.4848], ["Al", 0.0563, 0.851, 0.7586], ["O", 0.8958, 0.3942, 0.5787], ["Al", 0.1565, 0.6637, 0.9347], ["Al", 0.3676, 0.5099, 0.8203], ["O", 0.0054, 0.5659, 0.8348], ["O", 0.6587, 0.0026, 0.656], ["Al", 0.6558, 0.7328, 0.9298], ["O", 0.126, 0.1194, 0.9686], ["O", 0.615, 0.6687, 0.9806], ["Al", 0.5256, 0.2952, 0.8536], ["O", 0.427, 0.6414, 0.8479], ["Al", 0.4411, 0.8932, 0.5983], ["O", 0.7046, 0.4101, 0.9477], ["O", 0.9523, 0.7316, 0.773], ["Al", 0.1483, 0.4984, 0.8472], ["O", 0.1011, 0.3458, 0.8575], ["O", 0.8299, 0.2397, 0.6357], ["O", 0.5316, 0.4395, 0.8304], ["O", 0.1356, 0.5892, 0.479], ["O", 0.2242, 0.3444, 0.6963], ["O", 0.5592, 0.581, 0.6704], ["O", 0.2171, 0.5504, 0.5629], ["O", 0.5414, 0.7874, 0.7106], ["Al", 0.4662, 0.6785, 0.735], ["Al", 0.5875, 0.263, 0.7147], ["O", 0.0969, 0.3608, 0.5258], ["O", 0.3918, 0.343, 0.9898], ["Al", 0.2408, 0.6946, 0.7666], ["O", 0.2845, 0.7243, 0.9124], ["O", 0.4854, 0.3835, 0.7139], ["O", 0.832, 0.7618, 0.5226], ["Al", 0.8772, 0.275, 0.9003], ["Al", 0.5934, 0.847, 0.6626], ["O", 0.3253, 0.7824, 0.5981], ["O", 0.9019, 0.4714, 0.4873], ["O", 0.6157, 0.5983, 0.8893], ["O", 0.2064, 0.1175, 0.8676], ["O", 0.2154, 0.2262, 0.5966], ["Al", 0.0378, 0.0258, 0.667], ["O", 0.6586, 0.2215, 0.8651], ["O", 0.0017, 0.0039, 0.8994], ["O", 0.2252, 0.5742, 0.806], ["O", 0.2443, 0.308, 0.9231], ["O", 0.9651, 0.7761, 0.679], ["O", 0.75, 0.8399, 0.7672], ["Al", 0.3358, 0.4351, 0.7217], ["O", 0.5051, 0.7747, 0.9169], ["Al", 0.708, 0.6146, 0.6778], ["Al", 0.7442, 0.1253, 0.8296], ["O", 0.9732, 0.3974, 0.7082], ["O", 0.2892, 0.1833, 0.5262], ["Al", 0.5042, 0.1088, 0.7741], ["Al", 0.1383, 0.2097, 0.5428], ["O", 0.5689, 0.2624, 0.777], ["O", 0.1353, 0.9151, 0.6456], ["O", 0.0946, 0.4025, 0.6235], ["O", 0.7868, 0.9782, 0.8462], ["O", 0.1624, 0.6253, 0.9891], ["O", 0.6014, 0.7418, 0.5205], ["Al", 0.4257, 0.6393, 0.9062], ["Al", 0.5834, 0.5898, 0.5406], ["O", 0.0993, 0.1472, 0.4885], ["O", 0.9955, 0.1784, 0.5714], ["O", 0.0906, 0.8296, 0.5613], ["O", 0.0286, 0.9842, 0.7226], ["Al", 0.8646, 0.5029, 0.8288], ["O", 0.7617, 0.8604, 0.9368], ["O", 0.5102, 0.3229, 0.9103], ["O", 0.3568, 0.7231, 0.5167], ["Al", 0.7086, 0.7691, 0.5678], ["O", 0.1461, 0.7851, 0.8041], ["Al", 0.3436, 0.1415, 0.5793], ["Al", 0.5112, 0.0731, 0.665], ["Al", 0.4728, 0.8307, 0.5118], ["O", 0.891, 0.001, 0.648], ["O", 0.2517, 0.9635, 0.9328], ["O", 0.8328, 0.4261, 0.8772], ["Al", 0.3649, 0.8598, 0.9226], ["O", 0.8038, 0.6467, 0.9251], ["Al", 0.8912, 0.7767, 0.919], ["Al", 0.9765, 0.2844, 0.6163], ["Al", 0.2006, 0.8836, 0.5944], ["O", 0.1632, 0.7748, 0.7255], ["O", 0.9418, 0.7942, 0.8649], ["O", 0.3956, 0.2087, 0.8494], ["O", 0.9681, 0.6175, 0.5835], ["Al", 0.767, 0.091, 0.6312], ["O", 0.3803, 0.7599, 0.7774], ["O", 0.5868, 0.7876, 0.8283], ["O", 0.7325, 0.7649, 0.6679], ["Al", 0.8403, 0.4365, 0.7288], ["Al", 0.9272, 0.263, 0.7978], ["Al", 0.109, 0.3806, 0.9151], ["Al", 0.5969, 0.618, 0.829], ["O", 0.6047, 0.3972, 0.6118], ["Al", 0.7372, 0.5144, 0.9083], ["Al", 0.8723, 0.115, 0.5409], ["O", 0.9896, 0.3122, 0.9395], ["Al", 0.5949, 0.0841, 0.5434], ["O", 0.7388, 0.0851, 0.5723], ["O", 0.5939, 0.1664, 0.9727], ["O", 0.4155, 0.8995, 0.4678], ["O", 0.3002, 0.4283, 0.8606], ["O", 0.5435, 0.5779, 0.7724], ["O", 0.3824, 0.5282, 0.9413], ["O", 0.124, 0.5336, 0.9058], ["Al", 0.8568, 0.843, 0.651], ["Al", 0.1143, 0.7661, 0.6719], ["O", 0.3806, 0.9142, 0.8642], ["Al", 0.5017, 0.2763, 0.6175], ["O", 0.0239, 0.7512, 0.9469], ["Al", 0.0761, 0.2883, 0.7096], ["Al", 0.198, 0.4777, 0.512], ["O", 0.8379, 0.2451, 0.5115], ["O", 0.4553, 0.9338, 0.652], ["Al", 0.3838, 0.3757, 0.9349], ["Al", 0.9654, 0.071, 0.7624], ["O", 0.3837, 0.3971, 0.6298], ["Al", 0.6468, 0.2586, 0.9297], ["O", 0.8394, 0.8209, 0.5955], ["O", 0.0011, 0.9654, 0.8011], ["O", 0.1615, 0.6504, 0.6411], ["O", 0.3083, 0.9913, 0.5831], ["Al", 0.838, 0.5324, 0.5934], ["Al", 0.5, 0.507, 0.6274], ["Al", 0.4304, 0.8004, 0.8281], ["O", 0.7816, 0.5839, 0.728], ["O", 0.331, 0.5931, 0.7253], ["O", 0.0415, 0.2137, 0.7614], ["O", 0.5858, 0.8072, 0.6041], ["Al", 0.1027, 0.5545, 0.6049], ["O", 0.7895, 0.5027, 0.6469], ["O", 0.3932, 0.8587, 0.9812], ["Al", 0.1369, 0.0556, 0.9153], ["O", 0.7139, 0.6056, 0.5719], ["Al", 0.3373, 0.0563, 0.8426], ["Al", 0.5186, 0.4142, 0.7715], ["O", 0.5693, 0.4986, 0.4986], ["O", 0.759, 0.6112, 0.8155], ["O", 0.8668, 0.4017, 0.7863]]}, "structure_after_r2scan": {"lattice_angstrom": [[11.355, 0.0, 0.0], [0.0, 11.355, 0.0], [0.0, 0.0, 31.184]], "sites_fractional": [["Ga", 0.9981, 0.0344, 0.4608], ["In", 0.252, 0.2353, 0.4615], ["Ga", 0.0046, 0.5143, 0.4464], ["In", 0.2429, 0.7384, 0.4582], ["Ga", 0.5096, 0.0102, 0.4448], ["In", 0.7249, 0.2299, 0.456], ["Ga", 0.4561, 0.4743, 0.4565], ["In", 0.7648, 0.7575, 0.4614], ["P", 0.1163, 0.3651, 0.4099], ["P", 0.3843, 0.1343, 0.4074], ["P", 0.1063, 0.8796, 0.4181], ["P", 0.3836, 0.6264, 0.4099], ["P", 0.5991, 0.3673, 0.4119], ["P", 0.8821, 0.1351, 0.4085], ["P", 0.6308, 0.871, 0.4095], ["P", 0.8823, 0.6377, 0.4071], ["Ga", 0.0006, 0.2528, 0.3633], ["In", 0.2457, 0.9957, 0.3672], ["Ga", 0.0029, 0.7582, 0.3645], ["In", 0.2478, 0.4967, 0.3653], ["Ga", 0.4997, 0.251, 0.3618], ["In", 0.7567, 0.003, 0.3635], ["Ga", 0.5027, 0.749, 0.3651], ["In", 0.7441, 0.496, 0.3668], ["P", 0.1144, 0.125, 0.3186], ["P", 0.3856, 0.375, 0.3186], ["P", 0.1144, 0.625, 0.3186], ["P", 0.3856, 0.875, 0.3186], ["P", 0.6144, 0.125, 0.3186], ["P", 0.8856, 0.375, 0.3186], ["P", 0.6144, 0.625, 0.3186], ["P", 0.8856, 0.875, 0.3186], ["Ga", 0.0, 0.0, 0.2731], ["In", 0.25, 0.25, 0.2731], ["Ga", 0.0, 0.5, 0.2731], ["In", 0.25, 0.75, 0.2731], ["Ga", 0.5, 0.0, 0.2731], ["In", 0.75, 0.25, 0.2731], ["Ga", 0.5, 0.5, 0.2731], ["In", 0.75, 0.75, 0.2731], ["P", 0.1144, 0.375, 0.2276], ["P", 0.3856, 0.125, 0.2276], ["P", 0.1144, 0.875, 0.2276], ["P", 0.3856, 0.625, 0.2276], ["P", 0.6144, 0.375, 0.2276], ["P", 0.8856, 0.125, 0.2276], ["P", 0.6144, 0.875, 0.2276], ["P", 0.8856, 0.625, 0.2276], ["Ga", 0.0, 0.25, 0.1821], ["In", 0.25, 0.0, 0.1821], ["Ga", 0.0, 0.75, 0.1821], ["In", 0.25, 0.5, 0.1821], ["Ga", 0.5, 0.25, 0.1821], ["In", 0.75, 0.0, 0.1821], ["Ga", 0.5, 0.75, 0.1821], ["In", 0.75, 0.5, 0.1821], ["P", 0.1144, 0.125, 0.1365], ["P", 0.3856, 0.375, 0.1365], ["P", 0.1144, 0.625, 0.1365], ["P", 0.3856, 0.875, 0.1365], ["P", 0.6144, 0.125, 0.1365], ["P", 0.8856, 0.375, 0.1365], ["P", 0.6144, 0.625, 0.1365], ["P", 0.8856, 0.875, 0.1365], ["Ga", 0.9953, 0.0014, 0.0889], ["In", 0.246, 0.2512, 0.0903], ["Ga", 0.0001, 0.4938, 0.0891], ["In", 0.2476, 0.7531, 0.0923], ["Ga", 0.5051, 0.9961, 0.0918], ["In", 0.7602, 0.2421, 0.0894], ["Ga", 0.5023, 0.4991, 0.0956], ["In", 0.7503, 0.7557, 0.0881], ["P", 0.1168, 0.3728, 0.04], ["P", 0.3768, 0.1099, 0.0498], ["P", 0.1125, 0.8754, 0.0452], ["P", 0.3997, 0.633, 0.0528], ["P", 0.6128, 0.3735, 0.0519], ["P", 0.8831, 0.1195, 0.0353], ["P", 0.6305, 0.9002, 0.0417], ["P", 0.8794, 0.6142, 0.0422], ["Ga", 0.0226, 0.2272, 0.9931], ["In", 0.2528, 0.9917, 0.9981], ["Ga", 0.0298, 0.7185, 0.007], ["In", 0.2845, 0.4993, 0.0082], ["Ga", 0.4938, 0.2404, 0.0132], ["In", 0.7336, 0.0343, 0.9767], ["Ga", 0.4989, 0.7703, 0.0089], ["In", 0.7029, 0.5203, 0.0029], ["O", 0.88, 0.2087, 0.8471], ["O", 0.78, 0.1844, 0.9305], ["O", 0.6007, 0.2215, 0.6553], ["O", 0.5096, 0.1174, 0.717], ["O", 0.8973, 0.9965, 0.5041], ["O", 0.7119, 0.348, 0.7066], ["O", 0.6078, 0.0422, 0.8018], ["O", 0.3949, 0.1601, 0.6346], ["O", 0.8219, 0.1425, 0.7759], ["O", 0.5043, 0.9451, 0.5455], ["O", 0.496, 0.183, 0.5665], ["Al", 0.7902, 0.6988, 0.7634], ["Al", 0.2436, 0.2734, 0.8646], ["O", 0.0436, 0.1822, 0.6637], ["O", 0.6086, 0.0959, 0.4851], ["Al", 0.6724, 0.9008, 0.8077], ["Al", 0.7133, 0.3471, 0.647], ["Al", 0.23, 0.3276, 0.6345], ["Al", 0.0051, 0.716, 0.8225], ["Al", 0.9454, 0.7628, 0.5594], ["Al", 0.9284, 0.9515, 0.8518], ["O", 0.3495, 0.4065, 0.7759], ["Al", 0.9276, 0.3615, 0.5223], ["O", 0.3631, 0.0469, 0.7885], ["O", 0.4591, 0.5792, 0.5759], ["Al", 0.3244, 0.6524, 0.5651], ["O", 0.3173, 0.4149, 0.4832], ["Al", 0.0451, 0.8502, 0.7579], ["O", 0.8887, 0.3899, 0.5767], ["Al", 0.1483, 0.6651, 0.9334], ["Al", 0.3571, 0.509, 0.819], ["O", 0.994, 0.5638, 0.8326], ["O", 0.6511, 1.0, 0.6546], ["Al", 0.6477, 0.7328, 0.9284], ["O", 0.1177, 0.1188, 0.9672], ["O", 0.6081, 0.6686, 0.9791], ["Al", 0.516, 0.2945, 0.8532], ["O", 0.4173, 0.6406, 0.8467], ["Al", 0.4337, 0.8892, 0.5961], ["O", 0.6964, 0.4097, 0.9463], ["O", 0.9391, 0.7324, 0.7719], ["Al", 0.1371, 0.4976, 0.846], ["O", 0.0911, 0.3457, 0.8575], ["O", 0.8211, 0.2354, 0.6336], ["O", 0.5201, 0.4376, 0.829], ["O", 0.1311, 0.586, 0.4772], ["O", 0.215, 0.3422, 0.6941], ["O", 0.5531, 0.5749, 0.6662], ["O", 0.2092, 0.5481, 0.5613], ["O", 0.5265, 0.7824, 0.7075], ["Al", 0.4528, 0.6784, 0.7347], ["Al", 0.5766, 0.2622, 0.713], ["O", 0.0909, 0.3566, 0.5234], ["O", 0.3856, 0.343, 0.9896], ["Al", 0.2286, 0.6945, 0.7662], ["O", 0.2766, 0.7246, 0.911], ["O", 0.474, 0.3825, 0.7124], ["O", 0.8268, 0.7574, 0.5215], ["Al", 0.87, 0.2738, 0.8982], ["Al", 0.5835, 0.8433, 0.6606], ["O", 0.3185, 0.7777, 0.5965], ["O", 0.896, 0.4666, 0.4851], ["O", 0.6073, 0.5973, 0.8873], ["O", 0.1975, 0.1184, 0.8671], ["O", 0.2069, 0.2207, 0.5945], ["Al", 0.0293, 0.0218, 0.6654], ["O", 0.6476, 0.2184, 0.8633], ["O", 0.9924, 0.0047, 0.8975], ["O", 0.2146, 0.5736, 0.8048], ["O", 0.2363, 0.3102, 0.9228], ["O", 0.9552, 0.7704, 0.6768], ["O", 0.7346, 0.8371, 0.7641], ["Al", 0.3248, 0.4342, 0.7205], ["O", 0.4971, 0.7741, 0.9153], ["Al", 0.6989, 0.6109, 0.6753], ["Al", 0.7329, 0.1239, 0.8277], ["O", 0.9625, 0.3937, 0.7049], ["O", 0.2836, 0.181, 0.5245], ["Al", 0.4937, 0.1082, 0.7723], ["Al", 0.1316, 0.2054, 0.5409], ["O", 0.5592, 0.2617, 0.7747], ["O", 0.1275, 0.9109, 0.6444], ["O", 0.0877, 0.3981, 0.6213], ["O", 0.7764, 0.9765, 0.8437], ["O", 0.1575, 0.6268, 0.9877], ["O", 0.596, 0.7376, 0.5185], ["Al", 0.4172, 0.6391, 0.905], ["Al", 0.5786, 0.5855, 0.5384], ["O", 0.0945, 0.1427, 0.4867], ["O", 0.9881, 0.1746, 0.5694], ["O", 0.0833, 0.8259, 0.5599], ["O", 0.0162, 0.9808, 0.7209], ["Al", 0.8535, 0.5007, 0.8266], ["O", 0.7531, 0.8595, 0.9353], ["O", 0.5022, 0.3217, 0.9097], ["O", 0.3511, 0.7191, 0.5148], ["Al", 0.7016, 0.765, 0.5663], ["O", 0.1332, 0.7839, 0.8034], ["Al", 0.3356, 0.1366, 0.5773], ["Al", 0.5032, 0.0713, 0.6632], ["Al", 0.4673, 0.826, 0.5094], ["O", 0.8835, 0.9968, 0.6458], ["O", 0.244, 0.9634, 0.9315], ["O", 0.822, 0.4246, 0.875], ["Al", 0.3574, 0.8599, 0.9215], ["O", 0.7952, 0.6453, 0.9239], ["Al", 0.8821, 0.7755, 0.9183], ["Al", 0.9686, 0.2797, 0.6146], ["Al", 0.1935, 0.8789, 0.5932], ["O", 0.1511, 0.7725, 0.7247], ["O", 0.9302, 0.7935, 0.8637], ["O", 0.3858, 0.2091, 0.8489], ["O", 0.9613, 0.6127, 0.5821], ["Al", 0.7599, 0.0866, 0.6293], ["O", 0.3683, 0.7606, 0.7764], ["O", 0.5766, 0.7864, 0.8264], ["O", 0.7226, 0.7618, 0.6664], ["Al", 0.8309, 0.4347, 0.7263], ["Al", 0.9143, 0.261, 0.7952], ["Al", 0.1007, 0.3828, 0.9149], ["Al", 0.5866, 0.6172, 0.8276], ["O", 0.5974, 0.392, 0.6087], ["Al", 0.7283, 0.5134, 0.9068], ["Al", 0.8654, 0.1103, 0.5389], ["O", 0.9808, 0.3125, 0.938], ["Al", 0.5884, 0.0791, 0.5416], ["O", 0.7319, 0.0799, 0.5704], ["O", 0.5872, 0.1655, 0.9716], ["O", 0.4109, 0.895, 0.4652], ["O", 0.289, 0.4281, 0.859], ["O", 0.5305, 0.5773, 0.7714], ["O", 0.3747, 0.5279, 0.9401], ["O", 0.1137, 0.5356, 0.9043], ["Al", 0.8472, 0.8394, 0.6497], ["Al", 0.1044, 0.7615, 0.671], ["O", 0.3719, 0.9145, 0.8627], ["Al", 0.4935, 0.272, 0.6149], ["O", 0.0158, 0.7518, 0.9461], ["Al", 0.0663, 0.2857, 0.7074], ["Al", 0.1922, 0.4742, 0.5104], ["O", 0.8324, 0.2409, 0.51], ["O", 0.4478, 0.9326, 0.6493], ["Al", 0.3769, 0.3751, 0.9349], ["Al", 0.9545, 0.0693, 0.7605], ["O", 0.3751, 0.392, 0.626], ["Al", 0.6395, 0.2581, 0.9289], ["O", 0.8314, 0.8155, 0.5944], ["O", 0.9899, 0.965, 0.7995], ["O", 0.1532, 0.6464, 0.6401], ["O", 0.3002, 0.9863, 0.5808], ["Al", 0.8312, 0.5277, 0.5916], ["Al", 0.4921, 0.5017, 0.6239], ["Al", 0.4205, 0.8001, 0.8271], ["O", 0.7728, 0.5819, 0.7256], ["O", 0.3195, 0.5922, 0.7243], ["O", 0.0298, 0.2123, 0.7591], ["O", 0.5783, 0.8042, 0.6021], ["Al", 0.0961, 0.5505, 0.6036], ["O", 0.7818, 0.4983, 0.6448], ["O", 0.3886, 0.8606, 0.9798], ["Al", 0.1278, 0.0542, 0.9143], ["O", 0.7077, 0.6018, 0.5701], ["Al", 0.3278, 0.0575, 0.8415], ["Al", 0.5075, 0.4128, 0.7702], ["O", 0.5673, 0.4934, 0.4966], ["O", 0.7479, 0.609, 0.813], ["O", 0.8566, 0.4006, 0.7836]]}, "definitions": "The barrier for holes is the channel's valence edge less the insulator's, and that for electrons is the insulator's conduction edge less the channel's. By our own rule, the glass's valence edge passes over one filled level for every 20 anions, which in oxides usually puts it 0.2 to 0.7 eV under the highest, and with nitrogen can put it further. Its conduction edge passes over up to as many empty levels that are spread over fewer than ten atoms.", "run_times": ["r²SCAN and HSE06 on the channel's crystal in our DFT code (8 atoms): 85 s on 16 vCPUs (Intel Xeon).", "melt, quench and vibrations of the glass with PET-MAD, 6 runs (125 atoms): 1,840 to 2,189 s each on 4 vCPUs (Intel Xeon).", "r²SCAN relaxation of the glass in our DFT code, 6 runs (125 atoms): 111 to 282 s each on 16 vCPUs (AMD EPYC, Intel Xeon).", "levels of the glass in our DFT code, once with HSE06 and twice with dielectric-dependent PBE0, 6 runs (125 atoms): 141 to 354 s each on 16 vCPUs (AMD EPYC, Intel Xeon).", "melt and quench of the insulator on the channel with PET-MAD, 10 runs (255 atoms): 770 to 1,916 s each on 16 vCPUs (AMD EPYC, Intel Xeon).", "r²SCAN relaxation of the stack in our DFT code, 10 runs (255 atoms): 123 to 372 s each on 16 vCPUs (AMD EPYC)."]}